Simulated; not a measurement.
{"formula": "Ca2Mn2C3", "space_group": "C2/m", "property": "magnetic moments under pressure", "method": {"name": "r²SCAN, from cells of slightly less and more volume with the shape and atoms relaxed, at 0 K", "program": "dft", "known_error": "In our tests of r²SCAN on three strongly magnetic metals, the net moment's fall with pressure was within 12% of the measured one in two of them, but three times too small in YFe₂, and in 29 crystals whose d ln m/d ln V was 1 or more, another meta-GGA found no magnetic order in half, and typically differed by a factor of two in the rest."}, "notes": ["The remaining notes are on the crystal's structure and ground state.", "r²SCAN can give a metal moments that are too large, or that the real one lacks, and can choose the wrong order."], "values": {"log_moment_slope_with_log_volume": 3.41, "hydrostatic_bulk_modulus_GPa": 99.4}, "structure": {"cell": {"a": 10.203, "b": 3.454, "c": 6.326, "beta": 124.11}, "sites": [["Ca", "4i", 0.4287, 0, 0.6643], ["Mn", "4i", 0.1991, 0, 0.0815], ["C", "2a", 0, 0, 0], ["C", "4i", 0.2057, 0, 0.7774]], "relaxed_in": "r²SCAN", "starting_structure": "a calculated one from the Alexandria database"}, "ground_state": {"method": "r²SCAN", "program": "dft", "energy_above_hull_meV_per_atom": 109, "magnetic_order": "antiferromagnetic"}, "notes_on_the_results": {"notes": ["With 2% less and more volume (steps of 0.02 in ln V), and the shape and atoms relaxed, in the same magnetic order, the pressure changes by +2.11 and −1.87 GPa, which is a bulk modulus of 99.4 GPa. Each 1% of volume changes a by 0.29%, b by 0.34% and c by 0.31%, and the angles too.", "The integral of the spin density's size, which is 0.55 μB per atom, changes by −6.85% when squeezed and by +6.77% when stretched, so d ln m/d ln V is 3.41."]}, "run_times": {"this_property": ["r²SCAN relaxation in a fixed cell, 9 runs (14 atoms, 540 k-points, spin-polarised): from 21 s (2 steps) to 46 s (5 steps) on 16 vCPUs (AMD EPYC), summing to 5.0 min."]}}